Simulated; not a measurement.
{"formula": "Hf4PdGa3", "space_group": "Pmm2", "property": "plasma frequency and Fermi velocity", "method": {"name": "r²SCAN", "program": "The DFT code and BoltzTraP2 26.3.1", "known_error": "In our tests on 28 metals, its plasma frequencies missed the measured ones by 13% in the median and were mostly too high, most of all in the magnets Fe and FeSn, at 1.7 and 2.6 times the measured."}, "notes": ["BoltzTraP2 interpolated the bands from 637 irreducible k-points. The sums over the Fermi surface are at 300 K, without spin–orbit coupling. The plasma frequency is Drude's, unscreened. All electrons are taken to have one mean free path λ, which isn't calculated. Correlations that make electrons heavier are left out."], "structure": {"cell": {"a": 3.804, "b": 3.844, "c": 10.19}, "sites": [["Hf", "1a", 0, 0, 0], ["Hf", "1b", 0, 0.5, 0.2881], ["Hf", "1c", 0.5, 0, 0.4924], ["Hf", "1d", 0.5, 0.5, 0.7821], ["Pd", "1a", 0, 0, 0.7309], ["Ga", "1b", 0, 0.5, 0.5584], ["Ga", "1c", 0.5, 0, 0.2208], ["Ga", "1d", 0.5, 0.5, 0.0613]], "relaxed_in": "r²SCAN", "starting_structure": "a calculated one from the Alexandria database"}, "values": {"plasma_frequency_eV": 3.27, "rms_fermi_velocity_1e5_m_per_s": 3.65, "resistivity_times_mean_free_path_1e-16_ohm_m2": 18.0, "lowest_plasma_frequency_eV": 2.05, "highest_plasma_frequency_eV": 4.05, "resistivity_times_mean_free_path_along_best_axis_1e-16_ohm_m2": 12.1, "resistivity_times_mean_free_path_along_worst_axis_1e-16_ohm_m2": 38.9}, "ground_state": {"method": "r²SCAN", "program": "dft", "energy_above_hull_meV_per_atom": 52, "magnetic_order": "none"}, "notes_on_the_results": {"notes": ["The plasma frequency is 4.05 eV along b, 3.39 along a and 2.05 along c, with a root mean square of 3.27. On their own k-mesh, these sums have 0.57 states per eV and atom at the Fermi level.", "The resistivity times λ is 12.1 × 10⁻¹⁶ Ω m² along b, 17.2 along a and 38.9 along c, with a harmonic mean of 18.0."]}, "run_times": {"this_property": ["r²SCAN single point with band energies (8 atoms, 288 k-points, bands at 100 k-points): 61 s on 4 vCPUs (Intel Xeon).", "r²SCAN single point with band energies, 4 runs (8 atoms, 288 k-points): from 14 s (bands at 245 k-points) to 30 s (bands at 637 k-points) on 16 vCPUs, summing to 85 s.", "BoltzTraP2, band interpolation and Boltzmann transport, 3 runs (8 atoms, 7 bands): from 3 s (100 irreducible k-points) to 4 s (637 irreducible k-points) on 4 vCPUs (Intel Xeon), summing to 11 s.", "Together these used 27 vCPU-minutes."]}}